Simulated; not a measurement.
{"material": "amorphous SiO₂/largely crystalline HfO₂ with an oxide layer of 75% V and 25% Ti", "family": "dipole layers between amorphous silica and largely crystalline hafnia", "design": {"dopant": "V", "codopant": "Ti", "share": 25}, "added_cations_1e14_per_cm2": {"Ti": 1.81, "V": 5.44}, "method": "Learned potentials made this structure. NEP89 quenched the two films, and PET-MAD relaxed them, and then, with every mass set to 25 u, melted the middle of the stack at 5000 K, held it at 3200 K for 4.5 ps, cooled it to 1400 K in 9 ps and then to 100 K, and relaxed it. r²SCAN at 500 eV (PAW, Γ point, dipole correction) then relaxed it for up to 12 steps, towards 0.12 eV/Å. Atoms tagged 0 stayed where the potentials put them, and those tagged 2 moved as one body. The undoped stacks' and crystalline oxides' values were calculated beforehand in the DFT code, with the same PAW files. A threshold shift is the vacuum step of a blank, which is the same stack with a layer of HfO₂, less this stack's.", "check_against_measurements": "This method missed its check: for six elements, differences between mean shifts were 0.32 V off, where 0.25 was allowed and predicting no change gives 0.44. That supports a large change's direction, and not its size. The other quantities are unchecked. Measured with Ti alone, in other stacks: about +0.25 V for 1 nm of its oxide (Maeng et al., Applied Physics Letters 96, 082905, 2010). No measured shift was compared for V.", "limits": "There is no silicon channel, gate metal or fixed charge, and the layer was put at the interface by hand. The potentials have no explicit long-range electrostatics. PET-MAD's energies favour large dipoles more than r²SCAN's do, so it probably exaggerates differences between layers. The slab's free faces can set its gap. The melt's height is fixed by an assumed volume for each oxide, which the added thickness mostly repeats.", "note": "This is one small glass. Its step scatters from glass to glass by 0.6 to 1.2 V, depending on the layer, so only the mean of many is a prediction. A state's shares are as the DFT code divides it among the atoms, and another division would give other shares.", "zero_of_the_shifts": "The blank only adds HfO₂ to HfO₂, which should shift nothing, yet its vacuum step lies 0.26 ± 0.05 V from that of the stack with no layer, for an unknown cause. So the zero of these shifts is unsure by about that much, and those from the blank were mostly more negative than the measured ones. This layer's mean shift is negative from the blank and positive from the stack with no layer, so the calculation doesn't show which way it moves a threshold.", "threshold_shift_of_all_cells_V": {"mean": -0.222, "standard_error": 0.061, "cells": 125, "mean_from_the_stack_with_no_layer": 0.061}, "r2SCAN": {"vacuum_step_hafnia_less_silica_eV": 0.202, "slab_gap_eV": 1.39, "highest_filled_state_shares": {"Si": 0.0, "O": 0.94, "Hf": 0.06, "V": 0.0, "Ti": 0.0}, "lowest_empty_state_shares": {"Si": 0.01, "O": 0.22, "Hf": 0.0, "V": 0.77, "Ti": 0.01}, "threshold_shift_V": -0.598, "largest_force_left_eV_per_angstrom": 0.104, "dopants": {"Ti": {"effective_coordination_number": 4.14, "oxygen_bond_angstrom": 1.868, "share_of_its_oxygens_on_Si": 0.3, "share_of_its_oxygens_on_Hf": 0.7}, "V": {"effective_coordination_number": 3.83, "oxygen_bond_angstrom": 1.736, "share_of_its_oxygens_on_Si": 0.35, "share_of_its_oxygens_on_Hf": 0.52}}, "Si_O_Si_bridges": 42, "oxygens_on_one_Si": 12, "O_O_bonds": 0}, "structure_from_the_learned_potentials": {"cell_angstrom": [10.5, 10.5, 31.0], "elements": "Si O O Si Si Si Si O O Si Si O Si O O O O O O Si O O Si O O O O Si O Si O Si O O O O O O Si O O O Si O Si O Si Si O Si O Si Si O O Si O O O O O O O Si O Si O O O O O O O O O O Hf O O O O O O Hf Hf O Hf Hf Hf Hf O Hf O O Hf Hf Hf O O O O O O Hf Hf O O O O O O O Hf O O Hf O O O O O Hf O Hf O O O O O O O Hf O Hf O Hf Hf O O O Hf O Hf Hf O O O O O V O V Ti O O Ti O O O V V O O O V V O O O O O", "tags": "111001111100101010001101100110101000101010111000011100101001101101110101111211211211111112111211211121221121112122111221211122121221121121112211111111111111111111111111111", "positions_angstrom": [[7.966, 2.51, 12.234], [3.221, 5.511, 10.264], [9.912, 1.003, 15.758], [3.596, 3.694, 6.806], [5.059, 10.08, 8.626], [5.261, 6.683, 13.281], [2.934, 6.58, 11.479], [8.225, 1.033, 11.621], [8.055, 3.584, 10.984], [1.004, 0.302, 12.726], [6.963, 6.134, 8.394], [6.933, 4.547, 8.684], [9.07, 10.214, 11.237], [4.485, 0.013, 5.416], [1.693, 6.24, 19.03], [4.47, 0.942, 7.93], [9.125, 2.945, 13.306], [0.477, 1.61, 8.073], [4.698, 9.013, 7.479], [1.615, 8.083, 7.265], [2.133, 10.272, 11.701], [10.279, 5.879, 9.542], [4.222, 6.594, 6.759], [0.211, 4.462, 11.919], [4.142, 2.504, 13.294], [10.227, 4.294, 7.416], [6.672, 10.283, 8.793], [3.566, 9.715, 11.281], [0.341, 8.911, 16.174], [5.058, 1.201, 6.413], [4.631, 0.373, 11.846], [3.952, 9.093, 6.015], [9.912, 10.44, 9.876], [4.401, 7.62, 5.479], [2.312, 8.982, 6.056], [0.42, 6.954, 7.193], [5.937, 5.472, 14.112], [8.428, 6.353, 7.691], [3.032, 3.99, 9.675], [5.656, 6.439, 7.502], [10.144, 9.99, 12.43], [4.059, 3.789, 8.354], [0.212, 3.269, 13.013], [3.446, 2.892, 10.836], [7.185, 3.239, 9.634], [4.502, 2.638, 5.962], [7.608, 0.792, 7.894], [0.862, 3.185, 7.89], [8.03, 2.126, 8.765], [7.661, 7.381, 11.219], [1.397, 10.48, 14.268], [10.432, 5.883, 11.159], [9.959, 5.845, 7.932], [2.048, 3.235, 6.79], [8.081, 8.942, 11.174], [10.395, 0.1, 8.327], [7.013, 6.974, 9.782], [1.39, 3.783, 9.317], [3.802, 5.15, 6.158], [4.02, 9.742, 9.761], [6.472, 2.479, 12.914], [8.996, 0.065, 7.465], [8.406, 0.357, 17.63], [2.093, 3.356, 15.605], [0.916, 9.347, 8.066], [6.749, 5.328, 15.518], [5.881, 2.525, 10.325], [5.871, 9.278, 16.606], [6.688, 1.162, 6.578], [1.308, 6.716, 11.566], [2.917, 7.122, 7.674], [3.889, 6.016, 12.693], [3.877, 10.355, 21.697], [1.414, 3.616, 20.959], [3.203, 9.586, 16.298], [6.731, 0.246, 25.584], [5.413, 2.333, 14.972], [4.818, 7.937, 14.273], [8.661, 6.023, 23.944], [7.605, 2.583, 18.347], [6.271, 4.219, 20.201], [9.925, 3.982, 23.203], [5.709, 5.894, 16.625], [5.376, 9.708, 20.613], [8.48, 8.153, 19.86], [6.579, 8.229, 21.554], [2.799, 7.36, 20.433], [5.668, 6.241, 20.824], [0.145, 2.357, 22.09], [5.259, 5.823, 24.453], [9.154, 7.673, 21.777], [5.599, 2.192, 22.626], [1.228, 8.432, 21.185], [3.572, 9.414, 24.412], [1.414, 7.688, 17.548], [10.279, 5.891, 22.62], [7.598, 7.601, 23.238], [4.179, 2.724, 21.225], [8.04, 8.046, 17.656], [1.629, 4.256, 16.904], [6.644, 4.824, 25.428], [9.514, 3.466, 16.152], [0.364, 7.524, 23.708], [5.491, 9.865, 24.393], [2.023, 4.197, 19.131], [7.426, 6.413, 19.834], [7.405, 2.689, 23.494], [6.296, 5.959, 22.691], [4.772, 1.935, 16.852], [9.604, 5.323, 20.832], [1.983, 2.486, 23.329], [3.73, 7.49, 22.232], [2.736, 0.558, 23.156], [6.057, 7.893, 24.564], [7.15, 9.67, 19.494], [3.286, 0.813, 17.618], [3.588, 5.373, 20.716], [6.377, 0.278, 22.776], [4.617, 4.11, 23.43], [1.12, 3.648, 14.323], [3.505, 6.554, 24.956], [2.91, 4.084, 22.364], [8.102, 6.225, 15.359], [8.067, 1.027, 19.685], [8.54, 9.28, 23.855], [9.884, 0.814, 23.299], [10.286, 8.347, 18.885], [8.896, 2.41, 25.533], [9.428, 10.102, 20.595], [1.832, 5.649, 22.921], [4.452, 1.3, 23.98], [8.31, 4.41, 19.718], [4.872, 0.236, 14.592], [8.174, 0.939, 24.414], [10.483, 6.401, 16.61], [10.217, 9.314, 22.657], [8.298, 4.066, 24.629], [9.083, 2.494, 20.69], [1.227, 0.745, 21.298], [1.181, 0.297, 17.814], [2.455, 7.682, 23.711], [1.45, 9.613, 23.46], [4.982, 2.656, 19.388], [0.889, 9.91, 19.78], [6.414, 7.198, 12.261], [6.349, 1.509, 20.61], [4.662, 0.465, 19.048], [10.099, 7.379, 14.063], [8.505, 5.157, 17.815], [10.009, 4.687, 17.206], [3.537, 8.111, 11.513], [9.402, 7.462, 15.45], [8.195, 2.086, 16.561], [6.859, 3.704, 15.723], [3.657, 3.93, 15.429], [3.982, 5.307, 16.758], [10.437, 3.919, 18.702], [2.975, 6.774, 16.665], [4.057, 4.459, 18.348], [4.777, 2.132, 11.767], [7.625, 9.408, 16.856], [2.896, 2.343, 18.885], [4.706, 7.864, 19.851], [2.136, 1.768, 15.988], [0.776, 0.162, 15.946], [4.63, 9.31, 15.377], [2.439, 8.832, 18.919], [7.122, 1.245, 15.487], [0.838, 1.888, 12.432], [9.002, 6.536, 11.64], [8.343, 9.026, 15.357]]}, "structure_after_r2SCAN": {"cell_angstrom": [10.5, 10.5, 31.0], "elements": "Si O O Si Si Si Si O O Si Si O Si O O O O O O Si O O Si O O O O Si O Si O Si O O O O O O Si O O O Si O Si O Si Si O Si O Si Si O O Si O O O O O O O Si O Si O O O O O O O O O O Hf O O O O O O Hf Hf O Hf Hf Hf Hf O Hf O O Hf Hf Hf O O O O O O Hf Hf O O O O O O O Hf O O Hf O O O O O Hf O Hf O O O O O O O Hf O Hf O Hf Hf O O O Hf O Hf Hf O O O O O V O V Ti O O Ti O O O V V O O O V V O O O O O", "tags": "111001111100101010001101100110101000101010111000011100101001101101110101111211211211111112111211211121221121112122111221211122121221121121112211111111111111111111111111111", "positions_angstrom": [[7.94, 2.524, 12.206], [3.186, 5.557, 10.223], [9.895, 1.003, 15.568], [3.596, 3.694, 6.806], [5.059, 10.08, 8.626], [5.232, 6.709, 13.218], [2.89, 6.612, 11.454], [8.206, 1.053, 11.592], [8.029, 3.598, 10.965], [0.987, 0.346, 12.646], [6.963, 6.134, 8.394], [6.933, 4.547, 8.684], [9.05, 10.233, 11.223], [4.485, 0.013, 5.416], [1.622, 6.286, 18.878], [4.47, 0.942, 7.93], [9.08, 2.966, 13.288], [0.477, 1.61, 8.073], [4.698, 9.013, 7.479], [1.615, 8.083, 7.265], [2.074, 10.354, 11.555], [10.279, 5.892, 9.529], [4.222, 6.594, 6.759], [0.15, 4.488, 11.886], [4.113, 2.534, 13.261], [10.227, 4.294, 7.416], [6.672, 10.283, 8.793], [3.516, 9.751, 11.247], [0.305, 8.933, 16.019], [5.058, 1.201, 6.413], [4.58, 0.396, 11.82], [3.952, 9.093, 6.015], [9.902, 10.448, 9.867], [4.401, 7.62, 5.479], [2.312, 8.982, 6.056], [0.42, 6.954, 7.193], [5.92, 5.488, 14.018], [8.428, 6.353, 7.691], [3.023, 4.022, 9.662], [5.656, 6.439, 7.502], [10.126, 10.014, 12.409], [4.059, 3.789, 8.354], [0.163, 3.297, 12.976], [3.44, 2.948, 10.833], [7.17, 3.236, 9.621], [4.502, 2.638, 5.962], [7.608, 0.792, 7.894], [0.862, 3.185, 7.89], [8.03, 2.126, 8.765], [7.631, 7.416, 11.186], [1.466, 10.514, 14.158], [10.393, 5.908, 11.145], [9.959, 5.845, 7.932], [2.048, 3.235, 6.79], [8.054, 8.972, 11.152], [10.395, 0.1, 8.327], [6.991, 7.009, 9.75], [1.39, 3.783, 9.317], [3.802, 5.15, 6.158], [4.036, 9.7, 9.752], [6.436, 2.485, 12.859], [8.996, 0.065, 7.465], [8.423, 0.377, 17.504], [2.07, 3.393, 15.525], [0.916, 9.347, 8.066], [6.752, 5.348, 15.414], [5.858, 2.516, 10.282], [5.863, 9.328, 16.502], [6.688, 1.162, 6.578], [1.268, 6.731, 11.551], [2.917, 7.122, 7.674], [3.861, 6.037, 12.639], [3.782, 10.344, 21.548], [1.329, 3.624, 20.808], [3.183, 9.619, 16.184], [6.632, 0.261, 25.427], [5.385, 2.351, 14.934], [4.799, 7.957, 14.205], [8.562, 6.037, 23.787], [7.589, 2.609, 18.204], [6.196, 4.233, 20.06], [9.826, 3.997, 23.045], [5.726, 5.931, 16.523], [5.31, 9.724, 20.491], [8.402, 8.174, 19.703], [6.487, 8.228, 21.396], [2.726, 7.387, 20.29], [5.584, 6.256, 20.666], [0.05, 2.38, 21.949], [5.16, 5.837, 24.296], [9.062, 7.684, 21.622], [5.502, 2.222, 22.48], [1.15, 8.452, 21.037], [3.473, 9.429, 24.255], [1.374, 7.717, 17.405], [10.177, 5.911, 22.477], [7.499, 7.615, 23.08], [4.083, 2.742, 21.082], [8.05, 8.126, 17.479], [1.583, 4.289, 16.809], [6.544, 4.839, 25.27], [9.5, 3.486, 16.035], [0.264, 7.538, 23.551], [5.392, 9.88, 24.236], [1.988, 4.25, 19.017], [7.336, 6.442, 19.656], [7.306, 2.704, 23.337], [6.206, 5.965, 22.526], [4.751, 1.965, 16.79], [9.506, 5.338, 20.681], [1.884, 2.5, 23.171], [3.656, 7.47, 22.086], [2.636, 0.572, 22.999], [5.958, 7.908, 24.407], [7.074, 9.693, 19.348], [3.237, 0.832, 17.534], [3.471, 5.377, 20.549], [6.278, 0.293, 22.619], [4.518, 4.124, 23.273], [1.096, 3.697, 14.251], [3.406, 6.569, 24.798], [2.81, 4.096, 22.225], [8.099, 6.25, 15.218], [7.992, 1.046, 19.554], [8.441, 9.295, 23.698], [9.785, 0.829, 23.142], [10.227, 8.361, 18.737], [8.797, 2.424, 25.376], [9.344, 10.104, 20.457], [1.733, 5.663, 22.764], [4.353, 1.315, 23.823], [8.239, 4.439, 19.553], [4.871, 0.263, 14.497], [8.074, 0.953, 24.257], [10.457, 6.427, 16.461], [10.119, 9.328, 22.517], [8.198, 4.08, 24.472], [9.009, 2.507, 20.538], [1.134, 0.763, 21.148], [1.117, 0.325, 17.661], [2.356, 7.696, 23.554], [1.351, 9.627, 23.303], [4.92, 2.687, 19.262], [0.805, 9.921, 19.647], [6.373, 7.238, 12.201], [6.288, 1.552, 20.471], [4.59, 0.493, 18.947], [10.112, 7.358, 13.928], [8.467, 5.212, 17.657], [9.981, 4.719, 17.082], [3.449, 8.158, 11.531], [9.392, 7.494, 15.302], [8.198, 2.11, 16.448], [6.855, 3.724, 15.613], [3.635, 3.958, 15.353], [3.99, 5.362, 16.643], [10.387, 3.964, 18.579], [2.958, 6.811, 16.544], [4.031, 4.5, 18.223], [4.762, 2.156, 11.75], [7.633, 9.478, 16.664], [2.831, 2.392, 18.733], [4.62, 7.881, 19.701], [2.112, 1.803, 15.888], [0.763, 0.185, 15.814], [4.615, 9.345, 15.288], [2.371, 8.88, 18.779], [7.097, 1.243, 15.414], [0.78, 1.927, 12.37], [8.958, 6.557, 11.596], [8.326, 9.056, 15.159]]}, "run_times": ["melt and quench of 2 cells with the learned potential PET-MAD, 64 runs (171 atoms): 2,806 to 5,474 s each on 4 vCPUs (AMD EPYC, Intel Xeon).", "r²SCAN relaxation, 127 runs (171 atoms): 115 to 875 s each on 16 vCPUs (AMD EPYC, Intel Xeon).", "HSE06 single point, 4 runs (171 atoms): 516 to 1,240 s each on 16 vCPUs (AMD EPYC, Intel Xeon)."]}